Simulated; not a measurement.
{"formula": "BaIrTeO6", "space_group": "P312", "property": "magnetic ground state among collinear orders", "method": {"name": "r²SCAN", "program": "The DFT code, and the DFT code for spin–orbit coupling, in r²SCAN's locally collinear form", "known_error": "On insulators without a U in our tests, it told rightly whether a magnet has a net moment or is an antiferromagnet in 124 of 135, missed measured ordered moments by 0.4 μB on average, and gave an order to 9 of 22 that really have none. Its competing phases and elements may have used one too. Put on one zero, their energies agreed within 0.13 meV per atom in nine of ten, but about one magnetic run in fifty ended in another state."}, "notes": ["The moments are spins alone, and a site's is that within a sphere whose radius is about 0.4 of its atom's shortest bond. That holds only a third to three quarters of a 4d or 5d ion's spin.", "The values with spin–orbit coupling rest on a further run, with no atom moved and the spins started along c. All the others leave it out.", "The magnetic orders were compared without spin–orbit coupling, which is strong on Ir, and can change which is lowest."], "caution": "Some of these results are doubtful; see the notes after them.", "structure": {"cell": {"a": 5.282, "c": 5.788}, "sites": [["Ba", "1a", 0, 0, 0], ["Ir", "1d", "1/3", "2/3", 0.5], ["Te", "1f", "2/3", "1/3", 0.5], ["O", "6l", 0.3815, 0.0069, 0.6884]], "relaxed_in": "r²SCAN", "starting_structure": "a calculated one from the Alexandria database"}, "values": {"magnetic_order": "ferromagnetic", "kind_of_order_is_decided_in_this_method": false, "net_moment_μB_per_formula_unit": 1.0, "magnetisation_T": 0.083, "site_moments_μB": {"Ir": 0.46, "O": [0.12, 0.01]}, "with_spin_orbit": {"sizes_of_spin_moments_μB": {"Ir": 0.32}, "net_spin_moment_μB_per_formula_unit": 0.49}, "without_it_on_the_same_k_points": {"sizes_of_spin_moments_μB": {"Ir": 0.46}, "net_spin_moment_μB_per_formula_unit": 1.0}, "list_of_orders_from_another_structure_or_filling": [{"order": "spins opposed in 2/3 of the Ir–Ir pairs at 5.28 Å and half at 5.80 Å", "energy_meV_per_magnetic_atom": -6.2}, {"order": "spins opposed in 2/3 of the Ir–Ir pairs at 5.28 Å and all at 5.80 Å", "energy_meV_per_magnetic_atom": -3.7}, {"order": "spins opposed in 2/3 of the Ir–Ir pairs at 5.28 Å and none at 5.80 Å", "energy_meV_per_magnetic_atom": -2.7}, {"order": "parallel spins", "energy_meV_per_magnetic_atom": 0}]}, "ground_state": {"method": "r²SCAN", "program": "The DFT code, and the DFT code for spin–orbit coupling, in r²SCAN's locally collinear form", "energy_above_hull_meV_per_atom": 25}, "notes_on_the_results": {"notes": ["By their coarse meshes of k-points, the list's energies can be several meV off.", "The runs in the list of orders had another structure, spin state or filling of the orbitals than the ground state, so their energies don't measure the coupling of its spins.", "The magnetic order is undecided, since an order that lay near or below parallel spins in rougher runs has no final run on this structure. The values are for the lowest that has one.", "This is the lowest state found from eight collinear starts. The list's distances and energies, per Ir, are from rougher runs with fewer k-points, on the structure to which parallel spins first relaxed. With the two compared states relaxed and with the full k-points, the best other state lies 1.6 meV per Ir higher. The list leaves out further states, from +3.2 up. In the list, the state at 0 is a metal.", "Parallel spins gain 104 meV per Ir on leaving the crystal's symmetry, under which the electrons share a degenerate level's orbitals equally. That comes from filling some of those orbitals rather than others, together with the distortion, and mostly from the filling if the atoms hardly move.", "A distortion to a lower symmetry strains the crystal by up to 0.9% and shifts atoms by up to 0.07 Å, which is averaged out in the structure that is given. Before that averaging, Ir has 6 O (2 at 1.95, 1 at 2.02 and 3 at 2.04 Å).", "Another order, which lay 3.7 meV per Ir below parallel spins in the rougher runs, has no final run on this state's structure. So their lead may be smaller.", "Without a U, the gap in r²SCAN of a compound with moments on an open d shell can be several times too narrow.", "The two runs' gaps are 0.52 eV with the coupling and 0.49 eV without it. The gap with the coupling is given as it stands, so its difference from the ground state's own gap includes the change of PAW data. With the coupling, single spins ended up to 74° from their starting order and axis, so its changes include that.", "With spin–orbit coupling, Ir's spin density can point many ways within each atom, and r²SCAN has no unique form for that. The run with it takes the locally collinear form, which follows the spin's direction at each point. The gap and Ir's spin can depend strongly on that choice, and on the code. The projected form, which is the DFT code's default and takes only the spin along one axis, tends to give narrower gaps, and the multicollinear form wider ones. None is known to be the most accurate.", "The integral of the spin density's size, whatever its direction, is 1.06 μB per formula unit with the coupling and 1.08 without it."]}}